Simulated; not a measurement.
{"formula": "Ag2MgSnS4", "space_group": "I-4", "property": "Seebeck coefficient against doping and temperature", "of": {"carriers": "holes"}, "method": {"name": "Boltzmann equation at a constant relaxation time, on HSE06's bands with spin–orbit coupling, as our own script fitted them to its levels and r²SCAN's", "program": "The DFT code and BoltzTraP2 26.3.1"}, "notes": ["BoltzTraP2 interpolated the bands from 180 k-points that symmetry leaves distinct, and misses further points near the edges by about 1 meV.", "Each mass is that of one parabolic band with as many holes and the same conductivity or Seebeck coefficient.", "The values without an axis are for grains of all orientations side by side.", "While one sign of carrier conducts, the coefficient depends on how the relaxation time changes with energy, and not on its length. The second set of values has scattering in proportion to the density of states, which in doped crystals missed measurements by more, nearly always falling short, and sometimes had the wrong sign.", "Doping only moves the Fermi level in the static crystal's bands, which is crude at 10²¹ per cm³. Phonon drag and polarons are left out, and whether the crystal can be so doped or so heated isn't calculated.", "The remaining notes are on the crystal's structure and ground state.", "r²SCAN puts Cu's and Ag's filled d levels too high, so such a compound's gap is typically 0.6 to 1.1 eV too narrow, and can close."], "caution": "Some of these results are doubtful; see the notes after them.", "structure": {"cell": {"a": 5.84, "c": 11.214}, "sites": [["Ag", "2a", 0, 0, 0], ["Ag", "2c", 0, 0.5, 0.25], ["Mg", "2b", 0, 0, 0.5], ["Sn", "2d", 0, 0.5, 0.75], ["S", "8g", 0.2306, 0.254, 0.6254]], "relaxed_in": "r²SCAN", "starting_structure": "a calculated one from the Alexandria database"}, "values": {"net_doping_per_cm3": [1e+18, 1e+19, 1e+20, 1e+21], "seebeck_coefficient_microvolt_per_K": {"300 K": [545, 351, 188, 79], "600 K": [691, 493, 303, 145], "900 K": [764, 566, 370, 190]}, "seebeck_coefficient_with_scattering_by_density_of_states_microvolt_per_K": {"300 K": [433, 240, 85, 20], "600 K": [569, 372, 187, 56], "900 K": [653, 455, 262, 102]}, "seebeck_coefficient_by_axis_microvolt_per_K": {"a": {"300 K": [573, 378, 205, 80], "600 K": [702, 504, 312, 146], "900 K": [769, 571, 375, 193]}, "c": {"300 K": [514, 321, 165, 79], "600 K": [673, 476, 289, 142], "900 K": [753, 555, 361, 185]}}, "conductivity_over_relaxation_time_1e18_per_ohm_m_s": {"300 K": [0.025, 0.24, 2.2, 17], "600 K": [0.018, 0.18, 1.8, 15], "900 K": [0.014, 0.14, 1.4, 12]}, "conductivity_over_relaxation_time_by_axis_1e18_per_ohm_m_s": {"a": {"300 K": [0.019, 0.19, 1.9, 16], "600 K": [0.017, 0.17, 1.6, 14], "900 K": [0.014, 0.14, 1.4, 12]}, "c": {"300 K": [0.035, 0.34, 2.7, 17], "600 K": [0.021, 0.21, 2.0, 15], "900 K": [0.016, 0.16, 1.5, 13]}}, "fermi_level_below_the_valence_band_top_eV": {"300 K": [-0.09, -0.03, 0.04, 0.16], "600 K": [-0.27, -0.15, -0.02, 0.13], "900 K": [-0.47, -0.3, -0.11, 0.09]}, "conductivity_mass_in_electron_masses": {"300 K": [1.1, 1.2, 1.3, 1.7], "600 K": [1.5, 1.6, 1.6, 1.9], "900 K": [2.0, 2.0, 2.0, 2.3]}, "seebeck_mass_in_electron_masses": {"300 K": [1.5, 1.5, 1.9, 2.8], "600 K": [2.3, 2.3, 2.4, 2.9], "900 K": [2.7, 2.7, 2.7, 2.9]}, "highest_power_factor_over_relaxation_time_1e10_W_per_m_K2_s": {"300 K": 11, "600 K": 30, "900 K": 45}, "doping_at_that_power_factor_per_cm3": {"300 K": 6e+20, "600 K": 1e+21, "900 K": 1e+21}, "seebeck_coefficient_at_that_power_factor_microvolt_per_K": {"300 K": 97, "600 K": 145, "900 K": 190}, "with_a_coefficient_of_at_least_100_microvolt_per_K": {"highest_power_factor_over_relaxation_time_1e10_W_per_m_K2_s": {"300 K": 11}, "doping_at_that_power_factor_per_cm3": {"300 K": 6e+20}, "seebeck_coefficient_at_that_power_factor_microvolt_per_K": {"300 K": 100}}, "gap_of_these_bands_eV": 1.94}, "ground_state": {"method": "r²SCAN", "program": "dft", "energy_above_hull_meV_per_atom": 5, "magnetic_order": "none"}, "notes_on_the_results": {"notes": ["The bands are r²SCAN's, corrected by a fit to HSE06's own levels at 53 k-points. Near the edges the fit misses a point that is left out of it by about 1 meV, on average.", "The bands have a gap of 1.94 eV, against a gap of 1.25 eV in r²SCAN with spin–orbit coupling.", "Within 0.3 eV of their top, the valence bands have maxima at Γ (one valley) and at Γ (one valley, shared by 2 bands, 0.19 eV lower).", "The highest power factor is sought among the dopings of 10¹⁷ to 10²¹ per cm³ that give the coefficient the carriers' own sign, and leave the Fermi level within 0.5 eV of the gap. At 600 and 900 K it is still rising at one of those limits. At 300 K its coefficient is under 100 μV/K in size, so the carriers' own conduction of heat would leave a poor thermoelectric."], "on_the_method": {"known_error": "In our only tests with gaps over 1 eV in r²SCAN, on three oxides and TiCoSb, whose gaps reach 2.2 eV, it fell short of all 14 measured coefficients, typically by a third."}}, "run_times": {"this_property": ["r²SCAN+SOC single point with band energies, 5 runs (8 atoms, 4×4×4 k-mesh): from 11 s (bands at 11 k-points) to 47 s (bands at 90 k-points) on 16 vCPUs (AMD EPYC), summing to 1.8 min.", "r²SCAN+SOC single point with band energies (8 atoms, 4×4×4 k-mesh, bands at 5 k-points): 27 s on 4 vCPUs (AMD EPYC).", "Gaussian-process model of a hybrid's correction to the bands, 3 runs: 2 s each on 4 vCPUs (AMD EPYC), summing to 6 s.", "HSE06+SOC single point with band energies, 2 runs (8 atoms, 16 k-points, light settings): 1.9 min (bands at 28 k-points) and 2.3 min (bands at 20 k-points) on 16 vCPUs (AMD EPYC).", "BoltzTraP2, band interpolation and Boltzmann transport (8 atoms, 12 bands, 180 irreducible k-points): 7 s on 4 vCPUs (AMD EPYC).", "BoltzTraP2, band interpolation and search for valleys (8 atoms, 12 bands, 180 irreducible k-points): 3 s on 4 vCPUs (AMD EPYC).", "Together these used 99 vCPU-minutes."]}}